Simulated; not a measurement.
{"formula": "EuVO4", "space_group": "I4_1/amd", "property": "relaxed structure and ground state", "method": {"name": "HSEsol", "program": "dft", "in_general": "The crystal is relaxed with density functional theory in a plane-wave PAW code, using HSEsol, a hybrid of PBEsol with a quarter of exact exchange at short range, with spin. DFT starts from a learned potential's guess (PET-MAD or PET-OMat) where that lies near the starting structure, and from the starting structure too where the guess goes far. A few collinear magnetic orders are tried wherever a moment survives, and the relaxation keeps the starting symmetry unless such an order lowers it. All this is at 0 K, for perfectly ordered crystals, without zero-point energy, spin–orbit coupling, a Hubbard U or long-range dispersion forces. Here r²SCAN relaxes each crystal first and searches its magnetic orders. HSEsol then relaxes it again on a coarser k-mesh, and its energy is corrected to the usual mesh by the change that r²SCAN shows between the two. In HSE06, where we tested it, that leaves an error of about 2 meV per atom in an insulator, and up to 20 in a metal. Where both functionals give a crystal no moments and a gap of over 0.15 eV, and r²SCAN shows that the coarser mesh displaces its structure, that is corrected in the same way.", "caveats": ["HSEsol keeps HSE06's screening length, which HSE06's authors chose partly by its agreement with 13 solids' measured band gaps, and this crystal may have been among them."]}, "notes": ["Eu's 4f electrons are in the valence. Functionals often place such levels poorly, and we haven't tested HSEsol on them."], "caution": "Some of these results are doubtful; see the notes after them.", "structure": {"origin_choice": 2, "cell": {"a": 7.179, "c": 6.29}, "sites": [["Eu", "4a", 0, 0.75, 0.125], ["V", "4b", 0, 0.25, 0.375], ["O", "16h", 0, 0.0689, 0.2037]], "relaxed_in": "HSEsol", "starting_structure": "a calculated one from the Materials Project", "before_relaxation": {"space_group": "I4_1/amd", "origin_choice": 2, "cell": {"a": 7.295, "c": 6.402}, "sites": [["Eu", "4a", 0, 0.75, 0.125], ["V", "4b", 0, 0.25, 0.375], ["O", "16h", 0, 0.0685, 0.2043]]}}, "values": {"volume_Å3_per_atom": 13.51, "density_g_per_cm3": 5.47, "formation_energy_eV_per_atom": -2.927, "band_gap_eV": 3.56, "least_direct_gap_eV": 3.56, "magnetic_order": "ferromagnetic", "net_spin_moment_μB_per_formula_unit": 6.0, "largest_atomic_spin_moment_μB": 5.89}, "notes_on_the_results": {"notes": ["Relaxed EuVO₄: space group I4_1/amd, 12 atoms in the primitive cell, 13.51 Å³ per atom, 5.47 g/cm³", "Neighbours: Eu has 8 O (4 at 2.34 and 4 at 2.44 Å) [distorted EuO₈ triangular dodecahedron]. V has 4 O at 1.69 Å [VO₄ tetrahedron, angles 101 to 114°]. O has 1 V at 1.69 Å and 2 Eu at 2.34 and 2.44 Å. The shortest Eu–V distance is 3.15 Å, Eu–Eu 3.92 Å and V–V 3.92 Å.", "Formation energy: −2.927 eV per atom, from distorted bcc Eu (space group Cmme, antiferromagnetic in the lowest state that our search found in HSEsol), bcc V (space group Im-3m, ferromagnetic in the lowest state that our search found in HSEsol, unlike the real metal) and O₂ molecules.", "A moment of about 6 μB marks Eu as trivalent, or nearly so. The real trivalent ion has no moment in its ground state, since its orbital moment, which is left out here, cancels its spin. Functionals also tend to put its one empty majority-spin 4f level too low, which can make a gap far too narrow.", "Magnetism: undecided, since HSEsol can't rank its best parallel and opposed orders. The results here are for the one that is ferromagnetic, with a net moment of 6.00 μB per formula unit (μ₀M = 0.863 T). The moments within atomic spheres, whose radii are about 0.4 of each atom's shortest bond and so grow with it, are Eu 5.89 μB. r²SCAN searched the magnetic orders from 21 collinear starts, and its best with opposed spins was then relaxed in HSEsol, as were parallel spins. In HSEsol it lies 1.0 meV per Eu below them, which is too little to rank them. In r²SCAN itself, the best order with opposed spins lies 0.1 meV per Eu above parallel spins.", "The d or f electrons can settle in several states. Started from orbitals that a U had ordered, they end 35 meV per atom lower than from the usual start, before HSEsol moves any atom, and that state is given. The U itself isn't in the result.", "This state strains the crystal by up to 0.6% and shifts atoms by up to 0.02 Å, which is averaged out in the structure above.", "r²SCAN had relaxed the crystal to 13.92 Å³ per atom.", "Band gap (HSEsol): 3.56 eV, direct, at Γ. Both edges belong to the majority spin. The conduction bands are as low at a point near k = (0, 0, 0.4), to within 0.01 eV. On this structure r²SCAN's gap is 0.55 eV, from a point near k = (0, 0, 0.78) to a point near k = (0, 0, 0.44), and its least direct gap within one spin is 0.58 eV. Here k is in the reciprocal axes of the conventional cell."], "on_the_method": {"caveats": ["A moment of about 6 μB marks Eu as trivalent, or nearly so. The real trivalent ion has no moment in its ground state, since its orbital moment, which is left out here, cancels its spin. Functionals also tend to put its one empty majority-spin 4f level too low, which can make a gap far too narrow."]}}, "run_times": {"this_calculation": ["r²SCAN single point, 12 runs (spin-polarised): from 12 s (12 atoms, 5×5×5 k-mesh, light settings) to 3.0 min (24 atoms, 48 k-points, light settings) on 4 vCPUs, summing to 12 min.", "r²SCAN single point, 3 runs (spin-polarised): from 20 s (12 atoms, 8×8×8 k-mesh) to 96 s (24 atoms, 64 k-points, light settings) on 16 vCPUs, summing to 2.7 min.", "r²SCAN relaxation, 2 runs (12 atoms, spin-polarised): 37 s (6×6×6 k-mesh, 7 steps) and 70 s (5×5×5 k-mesh, 8 steps) on 16 vCPUs (AMD EPYC).", "r²SCAN single point, 5 runs (24 atoms, spin-polarised, light settings): from 7 s to 15 s (both of those: 32 k-points) on 16 vCPUs (Intel Xeon), summing to 60 s.", "r²SCAN single point, 12 runs (12 atoms, spin-polarised): from 15 s (4×4×4 k-mesh, light settings) to 64 s (240 k-points) on 4 vCPUs (Intel Xeon), summing to 5.7 min.", "r²SCAN relaxation, 2 runs (spin-polarised): 14 s (12 atoms, 5×5×5 k-mesh, 6 steps) and 15 s (24 atoms, 63 k-points, 5 steps) on 16 vCPUs.", "HSEsol single point, 4 runs (12 atoms, 45 k-points, spin-polarised): 49 s to 4.0 min each on 16 vCPUs, summing to 9.4 min.", "PBEsol+U single point (12 atoms, 3×3×3 k-mesh, spin-polarised): 13 s on 4 vCPUs (Intel Xeon).", "PBEsol+U search for the lowest filling of the orbitals, 2 runs (12 atoms, 3×3×3 k-mesh, spin-polarised, light settings): 26 to 75 s each on 4 vCPUs (Intel Xeon).", "PBEsol+U single point, 3 runs (12 atoms, 3×3×3 k-mesh, spin-polarised): 10 to 14 s each on 4 vCPUs (Intel Xeon), summing to 37 s.", "HSEsol relaxation, 2 runs (12 atoms, 45 k-points, spin-polarised, 6 steps): 6.3 to 7.3 min each on 16 vCPUs.", "r²SCAN single point with band energies, 3 runs (12 atoms, 240 k-points, spin-polarised): from 10 s (bands at 30 k-points) to 15 s (bands at 14 k-points) on 16 vCPUs (Intel Xeon), summing to 40 s.", "HSEsol single point with band energies (12 atoms, 45 k-points, bands at 4 k-points, spin-polarised): 2.4 min on 16 vCPUs (Intel Xeon).", "Together these used 9.9 vCPU-hours."]}}